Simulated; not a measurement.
{"formula": "DyPoBr", "space_group": "Pmmn", "property": "effective masses", "method": {"name": "r²SCAN+rVV10 without spin–orbit coupling or phonons, as the bare bands' conductivity masses, averaged over each edge's carriers at 300 K", "program": "Our DFT code and BoltzTraP2 26.3.1", "known_error": "Without spin–orbit coupling, masses in compounds of Tl, Pb, Bi, Po or At can be far off, and in our tests on two lead chalcogenides were about four times the measured ones or more."}, "notes": ["The layers lie in the ab plane.", "A carrier's mass is the harmonic mean over directions.", "The distance to the next band is the least at one k-point, among the states within 0.1 eV of the edge.", "Spin–orbit coupling on its heavy atoms can change the masses markedly.", "Real 4f levels, which are left out, can lie within the gap, and then take the place of a band edge.", "Coordinates of k are in the reciprocal axes of the conventional cell.", "The remaining notes are on the crystal's structure and ground state.", "Nearly all the compounds of Po from which the hull is built are copies of like elements' compounds, so a missing competing phase is likelier than usual.", "Dy is calculated as trivalent, with its 4f electrons held in the core, so their moment and levels are left out. Its PAW file is pslibrary's, regenerated with an added f projector that was set by agreement with VASP.", "Without spin–orbit coupling, the gap in r²SCAN+rVV10 of a compound of Pb, Bi or Po can be far wider than the real one, as it is in PbTe and Bi₂Te₃.", "With spin–orbit coupling a gap in r²SCAN+rVV10 is usually too narrow, so it needn't be nearer the real one than the gap without.", "The ground state's values with spin–orbit coupling are our DFT code's without it, plus the changes that VASP finds in r²SCAN, since our DFT code can't add it with our PAW files that hold 4f electrons in the core."], "caution": "The crystal's structure or ground state is in some doubt; see the notes after the results.", "values": {"electron_mass_mₑ": 0.75, "electron_masses_by_direction_mₑ": {"along b": 0.48, "along a": 0.78, "along c": 1.5}, "electron_mass_within_layers_mₑ": 0.6, "electron_density_of_states_mass_mₑ": 1.4, "effective_density_of_conduction_states_at_300_K_per_cm3": 4e+19, "conduction_bottom_at": "zone-boundary point k = (0.5, 0, 0)", "distance_to_the_next_conduction_band_eV": 0.0, "hole_mass_mₑ": 0.4, "hole_masses_by_direction_mₑ": {"along a": 0.19, "along b": 0.48, "along c": 7.7}, "hole_mass_within_layers_mₑ": 0.27, "hole_density_of_states_mass_mₑ": 0.76, "effective_density_of_valence_states_at_300_K_per_cm3": 1.7e+19, "valence_top_at": "zone-boundary point k = (0, 0, 0.5)", "distance_to_the_next_valence_band_eV": 0.71}, "structure": {"origin_choice": 2, "cell": {"a": 4.23, "b": 6.208, "c": 8.169}, "sites": [["Dy", "2a", 0.25, 0.25, 0.1444], ["Po", "2b", 0.25, 0.75, 0.1421], ["Br", "2b", 0.25, 0.75, 0.6291]], "relaxed_in": "r²SCAN+rVV10", "starting_structure": "a calculated one, made by putting other elements into a structure from the Materials Project or the Crystallography Open Database, with its cell estimated from like compounds, by learned potentials and a fit to DFT's volumes"}, "ground_state": {"method": "r²SCAN+rVV10", "program": "our DFT code", "energy_above_hull_meV_per_atom": 31, "magnetic_order_without_4f_moments": "none"}, "notes_on_the_results": {"notes": ["Two bands meet at the conduction bottom, to within 5 meV.", "The remaining notes are on the crystal's structure and ground state.", "The ground state's band edges weren't searched for again with spin–orbit coupling, so its gap with that may be too wide."]}, "run_times": {"this_property": ["Our DFT code, r²SCAN+rVV10 single point with band energies, 2 runs (6 atoms, 54 k-points): 15 s (bands at 1 k-point) and 20 s (bands at 54 k-points) on 4 vCPUs (Intel Xeon).", "Our DFT code, r²SCAN+rVV10 single point with band energies, 5 runs (6 atoms, 54 k-points): from 10 s (bands at 193 k-points) to 16 s (bands at 320 k-points) on 16 vCPUs (Intel Xeon), summing to 68 s.", "BoltzTraP2, band interpolation and Boltzmann transport (6 atoms, 3 bands, 716 irreducible k-points): 23 s on 4 vCPUs (AMD EPYC).", "Together these used 22 vCPU-minutes."]}}